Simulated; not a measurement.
{"formula": "Na4CoCr3O8", "space_group": "C2/m", "property": "relaxed structure and formation energy", "method": {"name": "r²SCAN+U (U = 2.3 eV on Co and 1 eV on Cr)", "program": "dft", "known_error": "On oxides and halides with a U in our tests, it missed measured formation enthalpies by 0.03 eV per atom and volumes by 1% on average. Its competing phases and elements may have used any of our builds. Put on one zero, their energies agreed within 0.13 meV per atom in nine of ten, but about one magnetic run in fifty ended in another state."}, "notes": ["A learned potential took the relaxation's first steps, and DFT finished it. No distortion of lower symmetry was looked for, except any that an order of spins or orbitals brings, so the crystal may be unstable against one.", "The hull is built from a list of measured and predicted phases of these elements, in the same method. Most of those were relaxed by a learned potential and then loosely by DFT, which in a few left the potential's cell as it was.", "The energies of the metals with a U, and of O₂, F₂ and Cl₂, each have a shift that is fitted to measured formation enthalpies.", "A label such as Na1 counts that element's sites, in the structure's order.", "The formation energy is relative to bcc Na, Co's fitted energy, Cr's fitted energy and O₂'s fitted energy.", "Our list of phases has no other structure of this formula, so none was compared.", "In our tests on oxides, the gap in r²SCAN with a U missed measured ones by 0.5 eV on average, and was about as often too wide as too narrow.", "r²SCAN+U can choose the wrong magnetic order, or give one to a crystal that really has none."], "caution": "Some of these results are doubtful; see the notes after them.", "structure": {"cell": {"a": 10.214, "b": 5.93, "c": 6.271, "beta": 122.77}, "sites": [["Na", "2a", 0, 0, 0], ["Na", "2b", 0, 0.5, 0], ["Na", "4e", 0.25, 0.25, 0], ["Co", "2c", 0, 0, 0.5], ["Cr", "2d", 0, 0.5, 0.5], ["Cr", "4f", 0.25, 0.25, 0.5], ["O", "4i", 0.2296, 0, 0.696], ["O", "4i", 0.2663, 0, 0.2997], ["O", "8j", 0.0164, 0.246, 0.3033]], "relaxed_in": "r²SCAN+U (U = 2.3 eV on Co and 1 eV on Cr)", "before_relaxation": {"source": "a calculated one from the Alexandria database", "space_group": "R-3m", "cell": {"a": 6.021, "c": 16.041}, "sites": [["Na", "3a", 0, 0, 0], ["Na", "9e", 0.5, 0, 0], ["Co", "3b", 0, 0, 0.5], ["Cr", "9d", 0.5, 0, 0.5], ["O", "6c", 0, 0, 0.233], ["O", "18h", 0.1635, 0.8365, 0.5652]]}}, "values": {"formation_energy_eV_per_atom": -2.079, "energy_above_hull_meV_per_atom": 8, "band_gap_eV": 1.88, "density_g_per_cm3": 4.52, "volume_Å3_per_atom": 9.98, "magnetic_order": "ferrimagnetic", "kind_of_order_is_decided_in_this_method": true, "net_moment_μB_per_formula_unit": 3.0, "dimensions_of_bonding": 3, "is_polar": false, "nearest_neighbours_Å": {"Co–O": 1.97, "Cr–O": 2.01, "Na–O": 2.32}, "neighbours": {"Na1 and Na3": "6 O at 2.32 to 2.33 Å [NaO₆ octahedron, angles 77 to 103°]", "Na2": "6 O at 2.36 Å [NaO₆ octahedron, angles 79 to 101°]", "Co": "6 O at 1.97 Å [CoO₆ octahedron, angles 85 to 95°]", "Cr1 and Cr2": "6 O at 2.01 Å [CrO₆ octahedron, angles 83 to 97°]", "O1 and O3": "1 Co at 1.97 Å, 2 Cr at 2.01 Å and 3 Na at 2.33 to 2.36 Å", "O2": "3 Cr at 2.01 Å and 3 Na (1 at 2.32 and 2 at 2.33 Å)"}, "shortest_distances_of_other_pairs_Å": {"Na–Na": 2.95, "Co–Cr": 2.95, "Cr–Cr": 2.95, "Na–Co": 3.14, "Na–Cr": 3.14}, "lowest_mixture_of_other_formulas": [{"formula": "NaCrO2", "space_group": "R-3m", "share_of_atoms": 0.75, "formation_energy_eV_per_atom": -2.273, "structure_is_from": "the Materials Project"}, {"formula": "NaCoO2", "space_group": "R-3m", "share_of_atoms": 0.25, "formation_energy_eV_per_atom": -1.532, "structure_is_from": "the Materials Project"}], "energy_above_that_mixture_meV_per_atom": 8}, "notes_on_the_results": {"notes": ["The crystal's structure is within 0.1 Å of space group R-3m.", "The crystal's relaxation began in space group R-3m with 16 atoms in the primitive cell, and didn't keep that symmetry.", "Through their 6 O, Na1 and Na3 each share edges with 6 Na, 2 Co and 4 Cr, and corners with 6 Cr. Through its 6 O, Na2 shares edges with 6 Na and 6 Cr, and corners with 6 Co. Through its 6 O, Co shares edges with 6 Na and 6 Cr, and corners with 6 Na. Through its 6 O, each Cr shares edges with 6 Na, 2 Co and 4 Cr, and corners with 6 Na.", "A non-collinear magnetic order, of which none was calculated, is likely to be lower.", "Occupations of the d shells' natural orbitals, out of 1 for each spin, with U = 2.3 eV on Co and 1 eV on Cr: Co, majority 1.00 × 3, 0.35, 0.31 and minority 1.00 × 2, 0.99, 0.32, 0.29; Cr2, majority 0.99, 0.98 × 2, 0.32, 0.31 and minority 0.24 × 2, 0.09 × 3; Cr1, majority 0.99, 0.98 × 2, 0.31, 0.30 and minority 0.24 × 2, 0.10 × 2, 0.09.", "Whether the band gap is direct is left open, since the calculated cell is nearly 4 copies of a smaller one, whose bands it folds together."]}, "run_times": {"relaxation_and_ground_state": ["The learned potential PET-OMat, first guess at the structure, which DFT may not use (16 atoms): 7 s on 4 vCPUs (Intel Xeon).", "r²SCAN+U single point, 6 runs (16 atoms): from 21 s (4×4×4 k-mesh, spin-polarised) to 35 s (64 k-points, spin-polarised, light settings) on 4 vCPUs (Intel Xeon), summing to 2.9 min.", "r²SCAN+U single point, 12 runs (spin-polarised): from 9 s (16 atoms, 144 k-points, light settings) to 62 s (32 atoms, 32 k-points, light settings) on 16 vCPUs, summing to 5.4 min.", "r²SCAN+U search for the lowest filling of the orbitals, 2 runs (16 atoms, 16 k-points, spin-polarised, light settings): 8.9 to 16 min each on 4 vCPUs (Intel Xeon).", "r²SCAN+U relaxation, 7 runs (spin-polarised): from 11 s (16 atoms, 4×4×4 k-mesh, 6 steps) to 3.4 min (16 atoms, 288 k-points, 2 steps) on 16 vCPUs (Intel Xeon), summing to 7.6 min.", "r²SCAN+U single point with band energies, 3 runs (16 atoms, 288 k-points, spin-polarised): from 30 s (bands at 81 k-points) to 1.9 min (bands at 230 k-points) on 16 vCPUs (Intel Xeon), summing to 3.0 min.", "Together these used 6.1 vCPU-hours."]}}